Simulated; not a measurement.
{"formula": "ZrNbC2", "space_group": "R-3m", "property": "relaxed structure and formation energy", "method": {"name": "r²SCAN", "program": "dft", "known_error": "On alloys and other crystals with few anions or none in our tests, it missed measured formation enthalpies by 0.05 eV per atom and volumes by 1.5% on average. Its competing phases and elements may have used any of our builds. Put on one zero, their energies agreed within 0.13 meV per atom in nine of ten, but about one magnetic run in fifty ended in another state."}, "notes": ["A learned potential took the relaxation's first steps, and DFT finished it. No distortion of lower symmetry was looked for, except any that an order of spins or orbitals brings, so the crystal may be unstable against one.", "The hull is built from a list of measured and predicted phases of these elements, in the same method. Most of those were relaxed by a learned potential and then loosely by DFT, which in a few left the potential's cell as it was.", "In our tests the cohesive energies of 22 transition metals missed by 0.4 eV per atom on average, and a compound carries its elements' errors in proportion.", "The states at the Fermi level are averaged over about 0.1 eV.", "The formation energy is relative to ω-Zr (lower in r²SCAN than its usual form), bcc Nb and graphite.", "Our list of phases has no other structure of this formula, so none was compared.", "The relaxed crystal is itself among the listed phases, one from the Materials Project."], "structure": {"cell": {"a": 3.24, "c": 15.938}, "sites": [["Zr", "3a", 0, 0, 0], ["Nb", "3b", 0, 0, 0.5], ["C", "6c", 0, 0, 0.2461]], "relaxed_in": "r²SCAN", "before_relaxation": {"source": "a calculated one from the Materials Project", "space_group": "R-3m", "cell": {"a": 3.25, "c": 15.968}, "sites": [["Zr", "3a", 0, 0, 0], ["Nb", "3b", 0, 0, 0.5], ["C", "6c", 0, 0, 0.2466]]}}, "values": {"formation_energy_eV_per_atom": -0.844, "energy_above_hull_meV_per_atom": 0, "cohesive_energy_eV_per_atom": 7.68, "band_gap_eV": 0.0, "states_at_fermi_level_per_eV_per_atom": 0.31, "unenhanced_sommerfeld_coefficient_mJ_per_K2_per_mol_of_atoms": 0.73, "density_g_per_cm3": 7.16, "volume_Å3_per_atom": 12.08, "magnetic_order": "none", "dimensions_of_bonding": 3, "is_polar": false, "nearest_neighbours_Å": {"Nb–C": 2.26, "Zr–C": 2.33}, "neighbours": {"Zr": "6 C at 2.33 Å, 6 Zr at 3.24 Å and 6 Nb at 3.25 Å [ZrC₆ octahedron]", "Nb": "6 C at 2.26 Å, 6 Nb at 3.24 Å and 6 Zr at 3.25 Å [NbC₆ octahedron]", "C": "3 Nb at 2.26 Å and 3 Zr at 2.33 Å"}, "lowest_mixture_of_other_formulas": [{"formula": "Zr3Nb6C8", "space_group": "P-31m", "share_of_atoms": 0.63, "formation_energy_eV_per_atom": -0.828, "structure_is_from": "our own calculations"}, {"formula": "Zr5NbC6", "space_group": "C2/m", "share_of_atoms": 0.333, "formation_energy_eV_per_atom": -0.957, "structure_is_from": "Alexandria"}, {"formula": "C", "share_of_atoms": 0.037}], "energy_above_that_mixture_meV_per_atom": -4}, "notes_on_the_results": {"notes": ["Through its 6 C, Zr shares edges with 6 Zr and 6 Nb, and corners with 6 Nb. Through its 6 C, Nb shares edges with 6 Zr and 6 Nb, and corners with 6 Zr.", "No lower state came from starting with parallel spins."]}, "run_times": {"relaxation_and_ground_state": ["The learned potential PET-MAD, first guess at the structure, which DFT may not use (4 atoms): 16 s on 4 vCPUs (Intel Xeon).", "r²SCAN single point, 4 runs (4 atoms): from 4 s (196 k-points, spin-polarised) to 11 s (864 k-points, spin-polarised, light settings) on 4 vCPUs (Intel Xeon), summing to 29 s.", "r²SCAN relaxation, 2 runs (4 atoms): 8 s (864 k-points, 5 steps) and 28 s (4,000 k-points, 4 steps) on 4 vCPUs (Intel Xeon).", "r²SCAN single point with band energies (4 atoms, 864 k-points, bands at 396 k-points): 6 s on 4 vCPUs (Intel Xeon 6975P-C).", "Together these used 5.8 vCPU-minutes."]}}